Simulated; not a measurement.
{"formula": "Ba3In4", "space_group": "Immm", "property": "magnetic ground state among collinear orders", "method": {"name": "r²SCAN", "program": "dft", "known_error": "On metals with no moment on V to Ni or in an f shell in our tests, it told rightly whether a magnet has a net moment or is an antiferromagnet in 4 of 7, gave moments to 7 of 18 that have no magnetic order, and made weak magnets' moments several times too large. Its competing phases and elements may have used any of our builds. Put on one zero, their energies agreed within 0.13 meV per atom in nine of ten, but about one magnetic run in fifty ended in another state."}, "notes": ["The moments are spins alone, and a site's is that within a sphere whose radius is about 0.4 of its atom's shortest bond.", "A label such as In1 counts that element's sites, in the structure's order."], "caution": "Some of these results are doubtful; see the notes after them.", "structure": {"cell": {"a": 4.974, "b": 4.969, "c": 22.271}, "sites": [["Ba", "2a", 0, 0, 0], ["Ba", "4j", 0.5, 0, 0.316], ["In", "4i", 0, 0, 0.4355], ["In", "4j", 0.5, 0, 0.1377]], "relaxed_in": "r²SCAN", "starting_structure": "a calculated one from the Alexandria database"}, "values": {"magnetic_order": "antiferromagnetic", "kind_of_order_is_decided_in_this_method": false, "net_moment_μB_per_formula_unit": 0.0, "site_moments_μB": {"In1": [0.1, -0.1], "In2": [0.12, -0.12]}}, "ground_state": {"method": "r²SCAN", "program": "dft", "energy_above_hull_meV_per_atom": 29}, "notes_on_the_results": {"notes": ["Its moments are too faint for the states to be ranked, so the kind of order isn't decided.", "Spins are opposed in all of the In1–In1 pairs at 2.87 Å and in all of the In1–In2 pairs at 2.97 Å. Only some starts reach its moments, and DFT often gives such a metal moments that the real one lacks, so this one's may not be real.", "This is the lowest state found from 15 collinear starts. With the two compared states relaxed and with the full k-points, this state lies 35 meV per In below parallel spins. Most of the moment lies outside the spheres of the atoms that count as magnetic, so these energies aren't couplings between those atoms' spins."]}}